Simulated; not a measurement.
{"formula": "GeSi2S6", "space_group": "C2/c", "property": "lattice thermal conductivity", "of": {"temperature_K": 600}, "method": {"name": "the phonons' Boltzmann equation with three-phonon, four-phonon and isotope scattering, and wave-like tunnelling between branches, on forces from r²SCAN", "program": "The DFT code, phono3py 4.13 and FourPhonon 1.3, with our own scripts for the force constants", "known_error": "In our test of r²SCAN near 300 K on 44 crystals that are bonded in three dimensions, it lay typically 13% above single crystals' measured values and 50% above polycrystals', and one in ten was off by a factor of 2."}, "notes": ["Ge and Si are ordered here on sites with like surroundings, over which a real sample may mix them at random. The conductivity is the ordered model's. Scattering by disorder is left out, so the disordered alloy's may be several times lower, above all where it mixes unlike masses.", "The conductivity is a mean over directions, for the perfect lattice as it is at 0 K, whether or not that survives to this temperature.", "The force constants were fitted to the forces in 78 randomly displaced supercells, with Born charges found by perturbation theory with r²SCAN.", "The strongest bonds set the cubic forces' share, which says little of a loosely held atom.", "The carriers' medians are weighted by the heat that each mode carries, and that of the free path needn't be the product of the other two. These medians follow whichever modes still carry the heat, so more scattering can raise them.", "Branches are counted from the lowest at each wavevector.", "The phonons' mesh has 450 wavevectors, and a listed mode's share of the heat is that of all its equivalent wavevectors together. The modes nearest Γ also stand for the longer waves that the mesh misses, so their shares, and those of the lowest frequencies, depend on the mesh. The four-phonon rates are sampled at random, so the lifetime and share of a mode that is scattered mostly that way can be far off.", "Tunnelling between branches is in the conductivity, and is left out of the shares of the heat and of the medians.", "An element's sites are numbered in the order in which the structure lists them.", "Wavevectors q are in the reciprocal axes of the conventional cell.", "The remaining notes are on the crystal's structure and ground state.", "The gap in r²SCAN is typically 20 to 30% too narrow, by our tests."], "values": {"conductivity_W_per_m_K": 1.5, "conductivity_by_axis_W_per_m_K": {"a": 1.7, "b": 1.5, "c": 1.3}, "isotopically_pure_conductivity_W_per_m_K": 1.5, "conductivity_in_100_nm_grains_W_per_m_K": 1.2, "conductivity_by_axis_within_one_100_nm_grain_W_per_m_K": {"a": 1.4, "b": 1.2, "c": 1.1}, "frequency_below_which_heat_is_carried_in_100_nm_grains_cm-1": {"50%": 49, "90%": 165}, "percent_of_heat_by_the_lowest_three_branches_in_100_nm_grains": 61, "lattice_thermal_diffusivity_mm2_per_s": 0.87, "isochoric_heat_capacity_MJ_per_m3_K": 1.72, "heat_carriers": {"median_free_path_nm": 20, "median_speed_km_per_s": 2.5, "median_lifetime_ps": 6.4, "percent_of_heat_capacity_that_carries_half_the_heat": 0.55}, "frequency_below_which_heat_is_carried_cm-1": {"50%": 39, "90%": 144}, "percent_of_heat_by_frequency_cm-1": {"0 to 25": 24, "25 to 50": 38, "50 to 75": 14, "75 to 100": 7, "100 to 125": 4, "125 to 150": 4, "150 to 175": 2, "175 to 200": 1, "200 to 225": 1, "225 to 250": 1, "over 250": 5}, "percent_of_heat_by_branch": {"1": 26, "2": 28, "3": 15, "4": 5, "5": 3, "6": 2, "7 to 54": 21}, "modes_that_carry_the_most_heat": [{"branch": 1, "at": "q = (1/5, 0, −1/9)", "equivalent_wavevectors": 2, "frequency_cm-1": 19, "speed_km_per_s": 3.5, "lifetime_ps": 36, "percent_of_heat": 3.3}, {"branch": 2, "at": "q = (0, 1/5, 0)", "equivalent_wavevectors": 2, "frequency_cm-1": 21, "speed_km_per_s": 3.9, "lifetime_ps": 28, "percent_of_heat": 2.5}, {"branch": 2, "at": "q = (0, 1/5, 1/9)", "equivalent_wavevectors": 4, "frequency_cm-1": 30, "speed_km_per_s": 3.2, "lifetime_ps": 18, "percent_of_heat": 2.2}, {"branch": 2, "at": "q = (1/5, 0, −1/9)", "equivalent_wavevectors": 2, "frequency_cm-1": 22, "speed_km_per_s": 3.3, "lifetime_ps": 26, "percent_of_heat": 2.2}, {"branch": 3, "at": "q = (1/5, 0, −1/9)", "equivalent_wavevectors": 2, "frequency_cm-1": 29, "speed_km_per_s": 3.9, "lifetime_ps": 18, "percent_of_heat": 2.1}, {"branch": 3, "at": "q = (0, 0, 1/9)", "equivalent_wavevectors": 2, "frequency_cm-1": 30, "speed_km_per_s": 4.0, "lifetime_ps": 18, "percent_of_heat": 2.1}, {"branch": 2, "at": "q = (1/5, 1/5, 0)", "equivalent_wavevectors": 4, "frequency_cm-1": 20, "speed_km_per_s": 2.5, "lifetime_ps": 30, "percent_of_heat": 2.1}, {"branch": 2, "at": "q = (1/5, 1/5, −1/9)", "equivalent_wavevectors": 4, "frequency_cm-1": 28, "speed_km_per_s": 3.1, "lifetime_ps": 17, "percent_of_heat": 1.9}], "heat_capacity_weighted_anharmonic_linewidth_percent_of_frequency": 3.7, "that_linewidth_without_four_phonon_scattering_percent": 2.0, "cubic_forces_at_classical_thermal_displacements_percent_of_harmonic": 23, "four_phonon_percent_of_heat_carrying_phonons_scattering": 28, "tunnelling_percent_of_conductivity": 20}, "structure": {"cell": {"a": 12.438, "b": 12.749, "c": 5.824, "beta": 116.71}, "sites": [["Ge", "4e", 0, 0.2118, 0.25], ["Si", "8f", 0.2203, 0.4191, 0.3531], ["S", "8f", 0.0993, 0.1031, 0.5835], ["S", "8f", 0.1194, 0.2913, 0.1137], ["S", "8f", 0.1698, 0.4324, 0.6561]], "relaxed_in": "r²SCAN", "starting_structure": "a calculated one from the Alexandria database"}, "ground_state": {"method": "r²SCAN", "program": "dft", "energy_above_hull_meV_per_atom": 64, "magnetic_order": "none"}, "notes_on_the_results": {"notes": ["The conductivity would be 41% higher without four-phonon scattering, and unchanged in the relaxation-time approximation.", "Our own correction for the longest sound waves, which phono3py's mesh samples poorly, gives 12% of the conductivity.", "The grains' walls are taken to scatter every phonon. The conductivity in grains includes 0.30 W/(m K) of tunnelling, which was calculated again with the walls' scattering added to the modes' widths. The values by axis within one grain include tunnelling.", "Tunnelling isn't calculated again for the mean values without four-phonon scattering and with one isotope of each element, but is held at 0.30 W/(m K).", "By the fitted force constants, the lowest optical mode at Γ is 42 cm⁻¹, with 74% of its kinetic energy on S (38% on S3 and 22% on S1) and 16% on Ge; and the lowest mode of the waves that double the cell, at q = (1/2, 1/2, 0), is 36 cm⁻¹, with 71% of its kinetic energy on S (31% on S1 and 21% on S2), 18% on Ge and 11% on Si. Under 40 cm⁻¹ the fit can be off by tens of cm⁻¹, and can hide a weak instability. A mode can be low because its atoms are heavy, so these shares needn't show which atom is held most loosely.", "A separate calculation of its harmonic spectrum, by frozen waves, found no imaginary mode at its own wavevectors."]}, "run_times": {"this_property": ["Drawing of randomly displaced supercells: 2 s on 4 vCPUs (AMD EPYC).", "r²SCAN single point, 82 runs: from 7 s (54 atoms, 4 k-points) to 32 s (90 atoms, 9 k-points) on 16 vCPUs (AMD EPYC), summing to 19 min.", "r²SCAN DFPT permittivity and Born charges with their ground state (18 atoms, 45 k-points, further k-points of its own for the field's response): 33 s on 16 vCPUs (AMD EPYC).", "phono3py and FourPhonon, phonon Boltzmann transport with three-phonon scattering and randomly sampled four-phonon processes, after a fit of force constants to given forces (18 atoms, 450 three-phonon q-points): 6.8 min on 16 vCPUs (AMD EPYC).", "Together these used 7.1 vCPU-hours."]}}